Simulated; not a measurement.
{"formula": "YWN3", "space_group": "Cmcm", "property": "elastic stiffness", "method": {"name": "r²SCAN, from the stresses under strains of about 1% with the atoms relaxed, at 0 K", "program": "dft", "known_error": "In our tests of r²SCAN on semiconductors and insulators without moments, the bulk modulus was typically 6% from the measured one (167 crystals), and the shear modulus 4%, mostly too high (57)."}, "notes": ["The constants are the independent ones, in Voigt's notation, with x along a and y in the plane of a and b.", "The first three moduli are a polycrystal's, as Hill's means of Reuss's and Voigt's bounds, and they give the sound speeds and the Debye temperature. The hydrostatic bulk modulus is a single crystal's, in the limit of zero pressure. The minimum conductivity is Cahill's estimate of what vibrations alone would carry in the same solid fully disordered, at high temperature, and isn't the crystal's.", "An elastically stable crystal can still have unstable vibrations.", "The values leave out spin–orbit coupling.", "The remaining notes are on the crystal's structure and ground state.", "The gap in r²SCAN is typically 20 to 30% too narrow, by our tests."], "caution": "The crystal's structure or ground state is in some doubt; see the notes after the results.", "structure": {"cell": {"a": 3.434, "b": 13.166, "c": 6.029}, "sites": [["Y", "4c", 0, 0.1846, 0.25], ["W", "4c", 0, 0.429, 0.25], ["N", "4c", 0, 0.9965, 0.25], ["N", "8f", 0, 0.3404, 0.0186]], "relaxed_in": "r²SCAN", "starting_structure": "a calculated one from the Materials Project"}, "values": {"bulk_modulus_GPa": 156, "shear_modulus_GPa": 77.3, "young_modulus_GPa": 199, "poisson_ratio": 0.29, "elastically_stable": true, "elastic_constants_GPa": {"C11": 332, "C12": 125, "C13": 104, "C22": 221, "C23": 60.8, "C33": 313, "C44": 53.0, "C55": 81.5, "C66": 74.0}, "density_g_per_cm3": 7.67, "hydrostatic_bulk_modulus_GPa": 152, "bulk_modulus_bounds_GPa": [152, 161], "shear_modulus_bounds_GPa": [74.4, 80.1], "universal_anisotropy_index": 0.44, "bulk_over_shear_modulus": 2.02, "young_moduli_along_x_y_z_GPa": [245, 173, 277], "linear_compressibilities_along_x_y_z_per_TPa": [1.08, 3.31, 2.2], "longitudinal_sound_speed_km_per_s": 5.81, "transverse_sound_speed_km_per_s": 3.17, "mean_sound_speed_km_per_s": 3.54, "debye_temperature_K": 441, "minimum_lattice_thermal_conductivity_W_per_m_K": 1.2}, "ground_state": {"method": "r²SCAN", "program": "dft", "energy_above_hull_meV_per_atom": 28, "magnetic_order": "none"}, "notes_on_the_results": {"notes": ["The remaining notes are on the crystal's structure and ground state.", "The crystal lies 28 meV per atom above another structure of this formula, one from our own calculations in space group Pnma."]}, "run_times": {"this_property": ["r²SCAN relaxation in a fixed cell for the elastic constants, 6 runs (10 atoms, 160 k-points): from 11 s (6 steps) to 18 s (5 steps) on 16 vCPUs (AMD EPYC), summing to 75 s.", "r²SCAN relaxation in a fixed cell for the elastic constants (10 atoms, 160 k-points, 1 step): 15 s on 4 vCPUs (AMD EPYC).", "Together these used 21 vCPU-minutes."]}}